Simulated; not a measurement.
{"formula": "Ba2MgMoO6", "space_group": "Fm-3m", "property": "effective masses", "method": {"name": "r²SCAN without spin–orbit coupling or phonons, as the bare bands' conductivity masses, averaged over each edge's carriers at 300 K", "program": "The DFT code and BoltzTraP2 26.3.1", "known_error": "In our tests against HSE06 with spin–orbit coupling, r²SCAN's mean masses were 8% off for the electrons of 12 semiconductors and 13% off for the holes of nine, which were mostly too light."}, "notes": ["The distance to the next band is the least at one k-point, among the states within 0.1 eV of the edge.", "The remaining notes are on the crystal's structure and ground state.", "The gap in r²SCAN is typically 20 to 30% too narrow, by our tests."], "structure": {"cell": {"a": 8.098}, "sites": [["Ba", "8c", 0.25, 0.25, 0.25], ["Mg", "4a", 0, 0, 0], ["Mo", "4b", 0.5, 0.5, 0.5], ["O", "24e", 0.2618, 0, 0]], "relaxed_in": "r²SCAN", "starting_structure": "a calculated one from the Materials Cloud three-dimensional crystals database, as copied in the data set Massive Atomic Diversity"}, "values": {"electron_mass_mₑ": 1.2, "electron_density_of_states_mass_mₑ": 2.8, "effective_density_of_conduction_states_at_300_K_per_cm3": 1.2e+20, "conduction_bottom_at": "X", "distance_to_the_next_conduction_band_eV": 0.73, "hole_mass_mₑ": 2.2, "hole_density_of_states_mass_mₑ": 7.5, "effective_density_of_valence_states_at_300_K_per_cm3": 5.2e+20, "valence_top_at": "Γ", "distance_to_the_next_valence_band_eV": 0.0}, "ground_state": {"method": "r²SCAN", "program": "dft", "energy_above_hull_meV_per_atom": 0, "magnetic_order": "none"}, "notes_on_the_results": {"notes": ["Three bands meet at the valence top."]}, "run_times": {"this_property": ["r²SCAN single point with band energies, 3 runs (10 atoms, 4×4×4 k-mesh): from 2 s (bands at 20 k-points) to 15 s (bands at 148 k-points) on 4 vCPUs, summing to 23 s.", "r²SCAN single point with band energies, 2 runs (10 atoms, 4×4×4 k-mesh, bands at 320 k-points): 5 to 9 s each on 16 vCPUs (AMD EPYC).", "BoltzTraP2, band interpolation and Boltzmann transport (10 atoms, 9 bands, 250 irreducible k-points): 7 s on 4 vCPUs (Intel Xeon).", "Together these used 5.7 vCPU-minutes."]}}